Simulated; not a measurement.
{"formula": "MnNi12Zn3", "space_group": "P4/mmm", "property": "Bader charges", "method": {"name": "r²SCAN, with Bader's analysis of the density", "program": "our DFT code", "known_error": "In our tests on over 100 crystals, our DFT code's and VASP's mean charges of an element differed by 0.01 e in the median, and by about 0.3 e at most, in perchlorates, where our DFT code's match a calculation with all the electrons."}, "notes": ["Sites are numbered by element in the order of the structure's list, and are given only where an element's atoms differ by 0.05 e or more.", "A Bader charge is not an oxidation state: in a salt it's usually smaller, and in an alloy it also counts how the atoms share the space.", "Our own script averages the atoms' charges, and gives any maximum of the density on a bond between two like atoms of a non-metal or metalloid to those atoms.", "Electrons between the atoms, as in an electride, count as an atom's unless the density has a maximum there.", "The remaining notes are on the crystal's structure and ground state.", "r²SCAN can give a metal moments that are too large, or that the real one lacks, and can choose the wrong order."], "values": {"mean_charges_e": {"Mn": 0.69, "Ni": -0.14, "Zn": 0.31}, "charges_of_unlike_sites_e": {"Ni1": -0.21, "Ni2": -0.1, "Ni3": -0.11, "Ni4": -0.17, "Ni5": -0.11}, "mean_basin_volumes_Å3": {"Mn": 10.0, "Ni": 11.3, "Zn": 10.4}}, "structure": {"cell": {"a": 3.542, "c": 14.077}, "sites": [["Mn", "1a", 0, 0, 0], ["Ni", "1c", 0.5, 0.5, 0], ["Ni", "1d", 0.5, 0.5, 0.5], ["Ni", "2h", 0.5, 0.5, 0.25], ["Ni", "4i", 0, 0.5, 0.1256], ["Ni", "4i", 0, 0.5, 0.3753], ["Zn", "1b", 0, 0, 0.5], ["Zn", "2g", 0, 0, 0.2511]], "relaxed_in": "r²SCAN", "starting_structure": "a calculated one from the Alexandria database"}, "ground_state": {"method": "r²SCAN", "program": "our DFT code", "energy_above_hull_meV_per_atom": 19, "magnetic_order": "ferromagnetic"}, "run_times": {"this_property": ["Our DFT code, r²SCAN single point with Bader charges (16 atoms, 1,176 k-points, spin-polarised): 47 s on 16 vCPUs (AMD EPYC)."]}}